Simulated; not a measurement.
{"formula": "SrCa2AlO", "space_group": "P4/mmm", "property": "magnetic moments under pressure", "method": {"name": "r²SCAN, from cells of slightly less and more volume with the shape and atoms relaxed, at 0 K", "program": "dft", "known_error": "In our tests of r²SCAN on three strongly magnetic metals, the net moment's fall with pressure was within 12% of the measured one in two of them, but three times too small in YFe₂, and in 29 crystals whose d ln m/d ln V was 1 or more, another meta-GGA found no magnetic order in half, and typically differed by a factor of two in the rest."}, "caution": "The crystal's structure or ground state is in some doubt; see the notes after the results.", "structure": {"cell": {"a": 4.812, "c": 5.224}, "sites": [["Sr", "1a", 0, 0, 0], ["Ca", "2e", 0, 0.5, 0.5], ["Al", "1c", 0.5, 0.5, 0], ["O", "1b", 0, 0, 0.5]], "relaxed_in": "r²SCAN", "starting_structure": "a calculated one from the Alexandria database"}, "values": {"log_moment_slope_with_log_volume": null, "hydrostatic_bulk_modulus_GPa": 49.7}, "ground_state": {"method": "r²SCAN", "program": "dft", "energy_above_hull_meV_per_atom": 59, "magnetic_order": "antiferromagnetic", "kind_of_order_is_decided_in_this_method": false}, "notes_on_the_results": {"notes": ["With 2% less and more volume (steps of 0.02 in ln V), and the shape and atoms relaxed, in the same magnetic order, the pressure changes by +1.04 and −0.95 GPa, which is a bulk modulus of 49.7 GPa. Each 1% of volume changes a by 0.30% and c by 0.39%.", "The moments are too weak for a slope, at 0.048 μB per atom. From the squeezed cell to the stretched one, the integral of the spin density's size is 0.049, 0.048 and 0.047 μB per atom.", "The remaining notes are on the crystal's structure and ground state.", "The magnetic order is undecided, since the lowest states are too close to rank with confidence. Only some starts reach its moments, and DFT often gives such a metal moments that the real one lacks, so this one's may not be real."]}, "run_times": {"this_property": ["r²SCAN relaxation in a fixed cell, 7 runs (10 atoms, 384 k-points, spin-polarised, 1 step): 7 to 13 s each on 16 vCPUs, summing to 56 s."]}}